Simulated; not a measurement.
{"formula": "Mn2Pt5Zn", "space_group": "Pbam", "property": "magnetic moments under pressure", "method": {"name": "r²SCAN, from cells of slightly less and more volume with the shape and atoms relaxed, at 0 K", "program": "dft", "known_error": "In our tests of r²SCAN on three strongly magnetic metals, the net moment's fall with pressure was within 12% of the measured one in two of them, but three times too small in YFe₂, and in 29 crystals whose d ln m/d ln V was 1 or more, another meta-GGA found no magnetic order in half, and typically differed by a factor of two in the rest."}, "notes": ["The values leave out spin–orbit coupling.", "The remaining notes are on the crystal's structure and ground state.", "r²SCAN can give a metal moments that are too large, or that the real one lacks, and can choose the wrong order."], "structure": {"cell": {"a": 5.476, "b": 10.893, "c": 3.951}, "sites": [["Mn", "4g", 0.2208, 0.1316, 0], ["Pt", "2b", 0, 0, 0.5], ["Pt", "4g", 0.2233, 0.384, 0], ["Pt", "4h", 0.031, 0.745, 0.5], ["Zn", "2d", 0, 0.5, 0.5]], "relaxed_in": "r²SCAN", "starting_structure": "a calculated one from the Alexandria database"}, "values": {"log_moment_slope_with_log_volume": 0.27, "hydrostatic_bulk_modulus_GPa": 207}, "ground_state": {"method": "r²SCAN", "program": "dft", "energy_above_hull_meV_per_atom": 4, "magnetic_order": "ferromagnetic"}, "notes_on_the_results": {"notes": ["With 2% less and more volume (steps of 0.02 in ln V), and the shape and atoms relaxed, in the same magnetic order, the pressure changes by +4.35 and −3.91 GPa, which is a bulk modulus of 207 GPa. Each 1% of volume changes a by 0.33%, b by 0.34% and c by 0.33%.", "The integral of the spin density's size, which is 1.20 μB per atom, changes by −0.54% when squeezed and by +0.55% when stretched, so d ln m/d ln V is 0.27. The net moment changes by −0.036 and +0.040 μB per formula unit."]}, "run_times": {"this_property": ["r²SCAN relaxation in a fixed cell, 8 runs (16 atoms, 378 k-points, spin-polarised): from 18 s (1 step) to 97 s (4 steps) on 16 vCPUs, summing to 7.6 min."]}}